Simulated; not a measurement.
{"formula": "Rh3In2S2", "space_group": "R-3m", "property": "pair of antisites", "of": {"defect": "In and Rh on each other's sites", "charge": 0}, "method": {"name": "r²SCAN supercell, relaxed in a fixed cell", "program": "dft", "known_error": "It wasn't checked against measurement; in our tests larger cells changed it by up to 0.52 eV, and may change it by more where the two atoms aren't neighbours or leave their sites."}, "notes": ["Two nearby atoms of unlike elements, from among In and Rh, were exchanged in a supercell of 56 atoms that repeats every 11.2 Å, and all atoms were relaxed in the fixed cell.", "An element's sites are numbered in the order in which the structure lists them."], "structure": {"cell": {"a": 5.632, "c": 13.608}, "sites": [["Rh", "9d", 0.5, 0, 0.5], ["In", "3a", 0, 0, 0], ["In", "3b", 0, 0, 0.5], ["S", "6c", 0, 0, 0.2851]], "relaxed_in": "r²SCAN", "starting_structure": "a calculated one from the Materials Project"}, "values": {"energy_to_exchange_two_nearby_atoms_eV": 3.29}, "ground_state": {"method": "r²SCAN", "program": "dft", "energy_above_hull_meV_per_atom": 0, "magnetic_order": "none"}, "notes_on_the_results": {"notes": ["The cheapest pair that stays exchanged is In2–Rh (2.82 Å), whose exchange takes 3.29 eV.", "The mean distance to the atoms that were nearest to each site goes from 2.84 to 2.80 Å with Rh on In2's site (1 In, 5 Rh and 2 S, which end at 2.24 to 3.34 Å) and from 2.29 to 2.56 Å with In on Rh's site (2 S). Those atoms are each site's nearest before the swap, and needn't be so afterwards. The only distance that shortens by 0.4 Å or more, to under 3.6 Å, is Rh–S, from 2.92 to 2.24 Å.", "One In lies 6.3 Å away, about as far as the supercell reaches, yet its bond to one S, which is 4.6 Å from the defect, goes from 2.92 to 3.03 Å. So the distortion may be that of the defect and its copies together, and a lone one's may differ. A learned potential (PET-OMat) gave DFT its first guesses. It also pushed the atoms around this pair to look for other minima, and the lowest that it reached in that way led DFT to the form that counts. Also relaxed: In2–Rh (2.82 Å) from its first guess, 0.14 eV higher; In1–Rh (4.86 Å), 0.90 eV higher. In1–Rh (2.79 Å) doesn't count, since on relaxing one of the two atoms goes back to its own site. But the exchange of In1–Rh (2.79 Å) then leaves another defect, with an atom of Rh 2.4 Å from the nearest Rh site. That takes only about 2.8 eV, on the relaxation's k-points and with no further check, so the crystal may disorder more easily than its swap suggests."]}, "run_times": {"this_property": ["The learned potential PET-OMat, relaxations of a supercell with an antisite pair, 2 runs (56 atoms): 35 s (2 defect positions) and 45 s (1 defect position) on 16 vCPUs (AMD EPYC).", "r²SCAN relaxation in a fixed cell, 8 runs (56 atoms, 16 k-points): from 47 s (5 steps) to 4.0 min (spin-polarised, 14 steps) on 16 vCPUs (AMD EPYC), summing to 14 min.", "r²SCAN single point, 10 runs (56 atoms): from 48 s (16 k-points, spin-polarised) to 6.2 min (175 k-points) on 16 vCPUs (AMD EPYC), summing to 22 min.", "r²SCAN single point, 2 runs (7 atoms): 5 s (128 k-points) and 18 s (1,400 k-points) on 4 vCPUs (AMD EPYC).", "Together these used 10 vCPU-hours.", "Its runs, timed or not, include those on the perfect crystal."]}}